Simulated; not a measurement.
{"formula": "Ni6InTe2", "space_group": "I4mm", "property": "Bader charges", "method": {"name": "r²SCAN, with Bader's analysis of the density", "program": "our DFT code", "known_error": "In our tests on over 100 crystals, our DFT code's and VASP's mean charges of an element differed by 0.01 e in the median, and by about 0.3 e at most, in perchlorates, where our DFT code's match a calculation with all the electrons."}, "notes": ["Sites are numbered by element in the order of the structure's list, and are given only where an element's atoms differ by 0.05 e or more.", "A Bader charge is not an oxidation state: in a salt it's usually smaller, and in an alloy it also counts how the atoms share the space.", "Our own script averages the atoms' charges, and gives any maximum of the density on a bond between two like atoms of a non-metal or metalloid to those atoms.", "Electrons between the atoms, as in an electride, count as an atom's unless the density has a maximum there.", "The values leave out spin–orbit coupling."], "caution": "The crystal's structure or ground state is in some doubt; see the notes after the results.", "values": {"mean_charges_e": {"Ni": -0.07, "In": 0.52, "Te": -0.06}, "charges_of_unlike_sites_e": {"Ni1": -0.16, "Ni2": 0.08, "Ni3": -0.07, "Ni4": -0.09}, "mean_basin_volumes_Å3": {"Ni": 12.2, "In": 14.5, "Te": 24.3}}, "structure": {"cell": {"a": 3.761, "c": 19.253}, "sites": [["Ni", "2a", 0, 0, 0], ["Ni", "2a", 0, 0, 0.3064], ["Ni", "4b", 0, 0.5, 0.0938], ["Ni", "4b", 0, 0.5, 0.4042], ["In", "2a", 0, 0, 0.4989], ["Te", "2a", 0, 0, 0.1761], ["Te", "2a", 0, 0, 0.8152]], "relaxed_in": "r²SCAN", "starting_structure": "a calculated one, made by putting other elements into a structure from the Materials Project or the Crystallography Open Database and relaxing it with the learned potential PET-OMat"}, "ground_state": {"method": "r²SCAN", "program": "our DFT code", "energy_above_hull_meV_per_atom": 38, "magnetic_order": "antiferromagnetic", "kind_of_order_is_decided_in_this_method": false}, "notes_on_the_results": {"notes": ["The remaining notes are on the crystal's structure and ground state.", "The magnetic order is undecided, since the lowest states are too close to rank with confidence. DFT often gives a metal weak moments that the real one lacks, so this one's may not be real."]}, "run_times": {"this_property": ["Our DFT code, r²SCAN single point with Bader charges (18 atoms, 392 k-points, spin-polarised): 1.7 min on 16 vCPUs (AMD EPYC)."]}}